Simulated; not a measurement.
{"formula": "Ag3MnO4", "space_group": "C2/c", "property": "relaxed structure and formation energy", "method": {"name": "r²SCAN+U (U = 1.7 eV on Mn)", "program": "dft", "known_error": "On oxides and halides with a U in our tests, it missed measured formation enthalpies by 0.03 eV per atom and volumes by 1% on average. Its competing phases and elements may have used any of our builds. Put on one zero, their energies agreed within 0.13 meV per atom in nine of ten, but about one magnetic run in fifty ended in another state."}, "notes": ["A learned potential took the relaxation's first steps, and DFT finished it. No distortion of lower symmetry was looked for, except any that an order of spins or orbitals brings, so the crystal may be unstable against one.", "The hull is built from a list of measured and predicted phases of these elements, in the same method. Most of those were relaxed by a learned potential and then loosely by DFT, which in a few left the potential's cell as it was.", "The energies of the metals with a U, and of O₂, F₂ and Cl₂, each have a shift that is fitted to measured formation enthalpies.", "A label such as Ag1 counts that element's sites, in the structure's order.", "The formation energy is relative to fcc Ag, Mn's fitted energy and O₂'s fitted energy.", "Our list of phases has no other structure of this formula, so none was compared.", "In our tests on oxides, the gap in r²SCAN with a U missed measured ones by 0.5 eV on average, and was about as often too wide as too narrow.", "r²SCAN+U can choose the wrong magnetic order, or give one to a crystal that really has none."], "caution": "Some of these results are doubtful; see the notes after them.", "values": {"formation_energy_eV_per_atom": -0.715, "energy_above_hull_meV_per_atom": 128, "band_gap_eV": 0.37, "gap_is_direct": false, "least_direct_gap_eV": 0.53, "density_g_per_cm3": 6.44, "volume_Å3_per_atom": 14.26, "magnetic_order": "ferromagnetic", "kind_of_order_is_decided_in_this_method": false, "net_moment_μB_per_formula_unit": 2.0, "dimensions_of_bonding": 3, "is_polar": false, "nearest_neighbours_Å": {"Mn–O": 1.71, "Ag–O": 2.15}, "neighbours": {"Ag1": "4 O (2 at 2.26 and 2 at 2.46 Å) and 2 Ag at 3.07 Å [AgO₄ square, angles 83 to 97°]", "Ag2": "4 O (2 at 2.15 to 2.18 and 2 at 2.45 to 2.51 Å, the nearest two 179° apart) and 2 Ag at 2.85 and 3.07 Å [AgO₄, with angles of 80 to 179°]", "Mn": "4 O (2 at 1.71 and 2 at 1.72 Å) [MnO₄ tetrahedron, angles 106 to 114°]", "O1": "1 Mn at 1.72 Å and 3 Ag (1 at 2.18, 1 at 2.26 and 1 at 2.51 Å)", "O2": "1 Mn at 1.71 Å and 3 Ag (1 at 2.15, 1 at 2.45 and 1 at 2.46 Å)"}, "shortest_distances_of_other_pairs_Å": {"Ag–Mn": 3.21}, "lowest_mixture_of_other_formulas": [{"formula": "Ag4Mn3O8", "space_group": "R32", "share_of_atoms": 0.625, "formation_energy_eV_per_atom": -1.216, "structure_is_from": "the Materials Project"}, {"formula": "AgO", "space_group": "P2_1/c", "share_of_atoms": 0.25, "formation_energy_eV_per_atom": -0.23, "structure_is_from": "the Materials Project"}, {"formula": "Ag2O", "space_group": "Pn-3m", "share_of_atoms": 0.125, "formation_energy_eV_per_atom": -0.197, "structure_is_from": "the Materials Project"}], "energy_above_that_mixture_meV_per_atom": 128}, "structure": {"cell": {"a": 10.216, "b": 4.908, "c": 10.24, "beta": 117.31}, "sites": [["Ag", "4a", 0, 0, 0], ["Ag", "8f", 0.2339, 0.451, 0.0924], ["Mn", "4e", 0, 0.5231, 0.25], ["O", "8f", 0.0889, 0.3128, 0.399], ["O", "8f", 0.1236, 0.2866, 0.72]], "relaxed_in": "r²SCAN+U (U = 1.7 eV on Mn)", "before_relaxation": {"source": "a guess, made by putting other elements into another crystal's structure, and relaxing or resizing it with learned potentials", "space_group": "C2/c", "cell": {"a": 10.048, "b": 4.96, "c": 10.079, "beta": 115.53}, "sites": [["Ag", "4a", 0, 0, 0], ["Ag", "8f", 0.2378, 0.4506, 0.0941], ["Mn", "4e", 0, 0.5299, 0.25], ["O", "8f", 0.0921, 0.3274, 0.3988], ["O", "8f", 0.1217, 0.2746, 0.7148]]}}, "notes_on_the_results": {"notes": ["Through its 4 O, each Ag shares edges with 2 Ag, and corners with 4 Ag (Ag–O–Ag 86 to 118°) and 4 Mn. Through its 4 O, Mn shares corners with 12 Ag.", "The relaxed crystal is itself among the listed phases, one built by analogy with a form of Ag₃VO₄.", "The magnetic order is undecided, since the lowest states are too close to rank with confidence.", "The gap depends on the order: in r²SCAN+U and on the same k-points, another state, with opposed spins and no net moment, has a gap that is 0.36 eV wider.", "Occupations of the d shells' natural orbitals, out of 1 for each spin, with U = 1.7 eV on Mn: Mn, majority 0.99, 0.98, 0.53, 0.51, 0.49 and minority 0.37, 0.36 × 2, 0.27, 0.25.", "The electrons with a U may settle in several states, and this is the lowest that a search found in this cell.", "The band gap is indirect, from a point near k = (0.02, 0.37, 0.02) to a point near k = (0.1, 0, 0.38). Both edges of the gap belong to the majority spin. The least direct gap within one spin lies at a point near k = (0.28, 0.35, 0.06). Here k is in the reciprocal axes of the conventional cell."]}, "run_times": {"relaxation_and_ground_state": ["The learned potential PET-OMat, first guess at the structure, which DFT may not use (16 atoms): 14 s on 4 vCPUs (AMD EPYC).", "r²SCAN+U single point, 7 runs (16 atoms): from 12 s (100 k-points, light settings) to 41 s (50 k-points, spin-polarised) on 4 vCPUs (AMD EPYC), summing to 2.7 min.", "r²SCAN+U single point, 25 runs (spin-polarised): from 10 s (16 atoms, 100 k-points, light settings) to 67 s (32 atoms, 96 k-points) on 16 vCPUs (AMD EPYC), summing to 11 min.", "r²SCAN+U search for the lowest filling of the orbitals, 2 runs (16 atoms, 15 k-points, spin-polarised, light settings): 16 s each on 4 vCPUs (AMD EPYC).", "r²SCAN+U relaxation (16 atoms, 100 k-points, spin-polarised, 7 steps): 28 s on 16 vCPUs (AMD EPYC).", "r²SCAN+U single point with band energies, 3 runs (16 atoms, 192 k-points, spin-polarised): from 15 s (bands at 27 k-points) to 41 s (bands at 171 k-points) on 16 vCPUs (AMD EPYC), summing to 78 s.", "Together these used 3.5 vCPU-hours."]}}